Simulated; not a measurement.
{"formula": "Ca2FePdO6", "space_group": "P2_1/c", "property": "relaxed structure and formation energy", "method": {"name": "r²SCAN+U (U = 2.5 eV on Fe)", "program": "dft", "known_error": "On oxides and halides with a U in our tests, it missed measured formation enthalpies by 0.03 eV per atom and volumes by 1% on average. Its competing phases and elements may have used one too. Put on one zero, their energies agreed within 0.13 meV per atom in nine of ten, but about one magnetic run in fifty ended in another state."}, "notes": ["A learned potential took the relaxation's first steps, and DFT finished it. No distortion of lower symmetry was looked for, except any that an order of spins or orbitals brings, so the crystal may be unstable against one.", "The hull is built from a list of measured and predicted phases of these elements, in the same method. Most of those were relaxed by a learned potential and then loosely by DFT, which in a few left the potential's cell as it was.", "The energies of the metals with a U, and of O₂, F₂ and Cl₂, each have a shift that is fitted to measured formation enthalpies.", "The states at the Fermi level are averaged over about 0.1 eV.", "A label such as O1 counts that element's sites, in the structure's order.", "The formation energy is relative to fcc Ca, Fe's fitted energy, fcc Pd (ferromagnetic in r²SCAN, unlike the real metal; the moments lower that metal by about 10 meV per Pd atom) and O₂'s fitted energy.", "Our list of phases has no other structure of this formula, so none was compared.", "r²SCAN+U can choose the wrong magnetic order, or give one to a crystal that really has none."], "caution": "Some of these results are doubtful; see the notes after them.", "values": {"formation_energy_eV_per_atom": -1.964, "energy_above_hull_meV_per_atom": 42, "band_gap_eV": 0.0, "states_at_fermi_level_per_eV_per_atom": 0.52, "unenhanced_sommerfeld_coefficient_mJ_per_K2_per_mol_of_atoms": 1.23, "density_g_per_cm3": 5.03, "volume_Å3_per_atom": 11.17, "magnetic_order": "antiferromagnetic", "kind_of_order_is_decided_in_this_method": true, "net_moment_μB_per_formula_unit": 0.0, "dimensions_of_bonding": 3, "is_polar": false, "nearest_neighbours_Å": {"Fe–O": 1.91, "Pd–O": 1.99, "Ca–O": 2.31}, "neighbours": {"Ca": "8 O at 2.31 to 2.65 Å [1 more O at 3.14 Å]", "Fe": "6 O (2 at 1.91 and 4 at 1.98 Å) [FeO₆ octahedron]", "Pd": "6 O (2 at 1.99 and 4 at 2.01 Å) [PdO₆ octahedron]", "O1": "1 Fe at 1.91 Å, 1 Pd at 1.99 Å (Fe–O–Pd 149°) and 2 Ca at 2.31 and 2.37 Å", "O2": "1 Fe at 1.98 Å, 1 Pd at 2.01 Å (Fe–O–Pd 150°) and 3 Ca (1 at 2.33, 1 at 2.55 and 1 at 2.65 Å)", "O3": "1 Fe at 1.98 Å, 1 Pd at 2.01 Å (Fe–O–Pd 150°) and 3 Ca (1 at 2.33, 1 at 2.55 and 1 at 2.61 Å)"}, "shortest_distances_of_other_pairs_Å": {"Ca–Pd": 3.08, "Ca–Fe": 3.09, "Ca–Ca": 3.75, "Fe–Pd": 3.77}, "lowest_mixture_of_other_formulas": [{"formula": "CaFeO3", "space_group": "Pnma", "share_of_atoms": 0.5, "formation_energy_eV_per_atom": -2.231, "structure_is_from": "the Materials Project"}, {"formula": "CaPdO3", "space_group": "P2_1/m", "share_of_atoms": 0.5, "formation_energy_eV_per_atom": -1.781, "structure_is_by_analogy": true}], "energy_above_that_mixture_meV_per_atom": 42}, "structure": {"cell": {"a": 5.371, "b": 5.525, "c": 9.199, "beta": 125.04}, "sites": [["Ca", "4e", 0.2646, 0.0575, 0.7508], ["Fe", "2a", 0, 0, 0], ["Pd", "2d", 0.5, 0, 0.5], ["O", "4e", 0.1532, 0.0265, 0.2451], ["O", "4e", 0.2443, 0.7057, 0.0467], ["O", "4e", 0.343, 0.1997, 0.0448]], "relaxed_in": "r²SCAN+U (U = 2.5 eV on Fe)", "before_relaxation": {"source": "a calculated one from the Alexandria database", "space_group": "P2_1/c", "cell": {"a": 5.435, "b": 5.591, "c": 9.422, "beta": 124.96}, "sites": [["Ca", "4e", 0.2643, 0.0584, 0.7502], ["Fe", "2a", 0, 0, 0], ["Pd", "2d", 0.5, 0, 0.5], ["O", "4e", 0.1524, 0.0281, 0.2486], ["O", "4e", 0.2487, 0.7036, 0.0503], ["O", "4e", 0.3507, 0.2008, 0.0494]]}}, "notes_on_the_results": {"notes": ["Through its 8 O, Ca shares faces with 1 Fe and 1 Pd, edges with 4 Ca, 2 Fe and 2 Pd, and corners with 6 Ca, 1 Fe and 1 Pd. Through its 6 O, Fe shares faces with 2 Ca, edges with 4 Ca, and corners with 2 Ca and 6 Pd. Through its 6 O, Pd shares faces with 2 Ca, edges with 4 Ca, and corners with 2 Ca and 6 Fe.", "The relaxed crystal is itself among the listed phases, one from Alexandria.", "Occupations of the d shells' natural orbitals, out of 1 for each spin, with U = 2.5 eV on Fe: Fe, majority 1.00 × 2, 0.99, 0.95, 0.86 and minority 0.31, 0.28, 0.16, 0.14, 0.13.", "The electrons with a U may settle in several states, and this is the lowest that a search found in this cell.", "The crystal comes out as a metal with its U, which suits insulators: a U favours moments, and an order of charges or orbitals that would open a gap can be missed."]}, "run_times": {"relaxation_and_ground_state": ["The learned potential PET-OMat, first guess at the structure, which DFT may not use (20 atoms): 7 s on 4 vCPUs (Intel Xeon).", "r²SCAN+U single point, 10 runs: from 17 s (20 atoms, 36 k-points, spin-polarised) to 85 s (20 atoms, 48 k-points, spin-polarised) on 4 vCPUs, summing to 6.0 min.", "r²SCAN+U single point, 15 runs (spin-polarised): from 13 s (20 atoms, 108 k-points, light settings) to 95 s (40 atoms, 224 k-points) on 16 vCPUs, summing to 9.0 min.", "r²SCAN+U single point (20 atoms, 392 k-points, spin-polarised): 4 s on one H100 GPU.", "r²SCAN+U search for the lowest filling of the orbitals, 3 runs (spin-polarised, light settings): from 21 s (40 atoms, 9 k-points) to 2.1 min (20 atoms, 12 k-points) on 4 vCPUs, summing to 3.6 min.", "r²SCAN+U relaxation, 2 runs (20 atoms, 200 k-points, spin-polarised): 4 s (2 steps) and 5 s (6 steps) on one H100 GPU.", "r²SCAN+U relaxation, 2 runs (96 k-points, spin-polarised): 22 s (20 atoms, 7 steps) and 74 s (40 atoms, 5 steps) on 16 vCPUs (AMD EPYC).", "r²SCAN+U single point with band energies (40 atoms, 224 k-points, bands at 134 k-points, spin-polarised): 2.7 min on 16 vCPUs (AMD EPYC).", "Together these used 4.2 vCPU-hours and 14 s of an H100."]}}